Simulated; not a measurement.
{"formula": "Li3PuSb2", "space_group": "P-3m1", "property": "band gap", "method": {"name": "HSE06, without phonons or spin–orbit coupling", "program": "dft", "known_error": "We have no test on such magnets, and in our tests on four magnetic dioxides of actinides HSE06 missed the measured gap by 0.3 eV on average."}, "notes": ["Whether the gap is direct is judged in the zone of the magnetic cell, which is twice as large as the crystal's primitive cell and folds its bands.", "HSE06 with spin–orbit coupling isn't set up here for magnets.", "Spin–orbit coupling, which is left out, splits a partly filled f shell, and may change this gap markedly.", "The remaining notes are on the crystal's structure and ground state.", "A partly filled 5f shell has several states in r²SCAN, and a calculation can end in one that is up to 0.1 eV per atom above the lowest, with another gap and another ranking of the magnetic orders. In our tests, r²SCAN's volumes for metals with moments on plutonium ran from 6% too small to 10% too large.", "The ground state's moments on plutonium are the spins alone, without the orbital moments that spin–orbit coupling brings. The real moments on plutonium, and their order, may be quite different, and in many such metals they vanish.", "DFT can miss strong correlation in the 5f bands of plutonium, so the real states at the Fermi level may be quite different.", "r²SCAN can give a metal moments that are too large, or that the real one lacks, and can choose the wrong order."], "caution": "The crystal's structure or ground state is in some doubt; see the notes after the results.", "values": {"band_gap_eV": 0.45, "gap_type": "direct", "least_direct_gap_eV": 0.45, "band_gap_with_spin_orbit_eV": null}, "structure": {"cell": {"a": 4.593, "c": 7.296}, "sites": [["Li", "1a", 0, 0, 0], ["Li", "2d", "1/3", "2/3", 0.1458], ["Pu", "1b", 0, 0, 0.5], ["Sb", "2d", "1/3", "2/3", 0.7521]], "relaxed_in": "r²SCAN", "starting_structure": "a calculated one from the Open Quantum Materials Database"}, "ground_state": {"method": "r²SCAN", "program": "dft", "energy_above_hull_meV_per_atom": 0, "band_gap_eV": 0.0, "band_gap_with_spin_orbit_eV": 0.0, "magnetic_order": "antiferromagnetic", "kind_of_order_is_decided_in_this_method": false}, "notes_on_the_results": {"notes": ["The remaining notes are on the crystal's structure and ground state.", "The magnetic order is undecided, since the lowest states are too close to rank with confidence.", "The ground state's bands, in r²SCAN, touch or overlap only slightly, and that functional can close a real gap.", "Spin–orbit coupling takes the ground state's density of states at the Fermi level from 0.08 to 0.00 per eV per atom."]}, "run_times": {"this_property": ["HSE06 single point with band energies, 2 runs (12 atoms, 72 k-points, spin-polarised): 25 min (bands at 4 k-points) and 27 min (bands at 7 k-points) on 16 vCPUs (Intel Xeon).", "HSE06 single point with band energies (12 atoms, 72 k-points, bands at 4 k-points, spin-polarised): 91 min on 32 vCPUs (Intel Xeon).", "PBEsol+U single point, 2 runs (12 atoms, 10 k-points, spin-polarised): 8 to 10 s each on 4 vCPUs (Intel Xeon).", "PBEsol+U search for the lowest filling of the orbitals (12 atoms, 10 k-points, spin-polarised, light settings): 1.9 min on 4 vCPUs (Intel Xeon).", "Together these used 63 vCPU-hours."]}}